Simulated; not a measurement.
{"material": "amorphous Hf₅₉Al₄₁ oxynitride with 46% N", "nominal_atomic_percent": {"Al": 16.67, "Hf": 23.99, "N": 27.3, "O": 32.04}, "how_its_cells_were_made": "The learned potential PET-MAD-S 1.6 cooled 6 melts of about 98 atoms (starting temperature 4300 to 4500 K) at 95 to 99 K/ps, with its pressure corrected to DFT's, to 45% of their starting temperature, and then to 300 K in a few ps. VASP, in r²SCAN+rVV10 without spin, then relaxed each glass's atoms and volume at 0 K. Springs kept the hot anions from pairing. So fast a quench leaves more disorder than a real glass has, and the composition may really crystallise or unmix.", "cell": "Number 2 of 6. One cell's values scatter about the glass's.", "atoms_in_the_cell": {"Al": 16, "Hf": 23, "N": 26, "O": 31}, "structure": {"method": "A learned potential's quench, last relaxed in r²SCAN+rVV10 by our DFT code.", "cubic_cell_side_angstrom": 10.563, "positions_angstrom": {"Al": [[8.85, 3.93, 3.85], [0.87, 0.26, 1.15], [8.61, 5.84, 1.49], [0.82, 1.51, 4.13], [10.54, 7.44, 7.57], [7.65, 2.27, 10.37], [9.06, 10.55, 8.32], [3.88, 4.0, 8.63], [7.34, 5.37, 9.2], [2.91, 9.23, 7.35], [3.55, 0.39, 9.75], [4.81, 6.62, 6.41], [7.33, 7.97, 7.88], [10.4, 5.21, 9.5], [0.72, 10.46, 6.43], [2.91, 8.58, 1.72]], "Hf": [[5.97, 6.32, 3.5], [6.01, 9.77, 2.24], [9.7, 8.98, 3.6], [3.24, 1.84, 6.59], [8.71, 5.93, 5.99], [4.0, 9.52, 4.62], [2.7, 5.35, 1.1], [7.02, 9.25, 5.33], [3.36, 1.73, 1.97], [3.59, 4.21, 3.97], [8.84, 8.92, 0.48], [0.29, 3.32, 1.54], [8.51, 1.35, 2.27], [6.15, 0.75, 7.66], [5.48, 4.17, 1.13], [6.07, 1.64, 4.3], [8.75, 2.87, 7.07], [1.46, 8.5, 9.73], [1.01, 2.04, 8.79], [5.19, 8.39, 9.89], [1.03, 4.24, 6.24], [1.72, 7.3, 5.21], [5.84, 3.9, 6.55]], "N": [[2.31, 3.63, 2.3], [5.4, 0.08, 5.82], [7.1, 2.23, 6.08], [10.06, 9.43, 9.5], [2.27, 3.38, 7.8], [4.32, 5.55, 2.42], [4.89, 2.56, 7.86], [6.53, 7.05, 9.24], [9.79, 10.19, 1.79], [7.68, 9.72, 7.4], [4.56, 0.35, 3.06], [9.61, 3.93, 5.55], [0.24, 6.22, 6.24], [7.51, 10.48, 3.63], [2.41, 0.53, 8.27], [5.08, 10.2, 9.01], [9.22, 2.45, 0.66], [5.14, 5.35, 5.05], [5.74, 8.37, 3.83], [7.63, 4.67, 7.47], [2.35, 9.92, 0.52], [3.6, 7.99, 6.1], [1.08, 8.76, 7.05], [4.0, 4.63, 10.36], [10.25, 1.13, 7.42], [1.84, 2.61, 5.17]], "O": [[0.61, 6.72, 9.05], [4.55, 2.77, 5.18], [6.45, 7.42, 6.42], [7.53, 2.81, 3.39], [7.82, 5.47, 4.23], [0.47, 7.67, 3.73], [8.65, 8.05, 5.02], [2.54, 10.53, 5.79], [6.93, 9.24, 0.45], [4.59, 5.31, 7.61], [8.85, 5.63, 10.26], [10.3, 3.85, 8.35], [10.07, 2.4, 3.31], [9.63, 4.76, 2.42], [8.96, 7.53, 1.9], [0.88, 4.7, 0.21], [4.05, 1.74, 0.18], [2.0, 7.31, 0.82], [2.77, 8.46, 3.45], [8.85, 7.15, 7.7], [1.18, 1.79, 0.24], [4.93, 2.92, 2.68], [1.6, 0.89, 2.68], [7.91, 1.45, 8.81], [3.26, 8.26, 8.89], [4.61, 8.45, 1.26], [2.31, 5.38, 5.01], [6.86, 1.28, 1.09], [6.81, 3.84, 10.12], [6.89, 5.55, 1.73], [0.03, 10.54, 4.76]]}}, "density": {"method": "The volume that VASP's r²SCAN+rVV10 gave after the learned potential's quench.", "known_error": "It was 4% from the measured density (root mean square) in 45 oxide glasses and dense films.", "g_per_cm3": 7.6}, "thermal_conductivity": {"method": "Calculated by the harmonic theory of Allen and Feldman, in r²SCAN+rVV10 without spin, by our plane-wave PAW DFT code. That relaxed the cell's atoms again at its volume, to 0.003 eV/Å, and found its force constants by perturbation theory, at 500 eV and Γ. They were interpolated to 4×4×4 wavevectors, with the long-ranged forces of the Born charges. A mode's diffusivity sums its couplings to the others by the heat flux, and we gave that sum's delta function a Gaussian's standard deviation of 1.4 meV, which is four spacings of the lower half of the modes. The modes have Bose–Einstein statistics, and the structure is frozen at every temperature. Anharmonicity, the long free paths of sound waves, any electrons' heat and a film's interfaces are left out.", "known_error": "It usually reads low, and it failed its check on films. For about 55 bulk oxide glasses at room temperature, it gave a median 0.8 of the measured value, and 0.65 to 1.1 for eight in ten. About a quarter of those were measured as diffusivities, which we multiplied by our own heat capacities. For 19 oxide and nitride films the median was 0.8 too, but that range was 0.5 to 1.6, and it predicted the changes between one laboratory's films no better than assuming none. In–Zn and In–Ga–Zn oxides read 0.45 to 0.75, and no oxide of Hf or Zr could be checked. Other temperatures are nearly unchecked, and the cold values can be much lower still, as Si₃N₄'s was at 100 K.", "at_300_k_w_per_m_k": 0.756, "along_x_y_and_z_at_300_k_w_per_m_k": [0.786, 0.763, 0.719], "by_temperature_w_per_m_k": {"100 K": 0.351, "150 K": 0.488, "200 K": 0.601, "250 K": 0.689, "300 K": 0.756, "400 K": 0.844, "500 K": 0.895, "600 K": 0.927}}, "dielectric_response": {"method": "Perturbation theory in r²SCAN+rVV10 by our DFT code, on a shifted 2×2×2 mesh, with the ions' part from the harmonic modes at Γ. One soft mode can dominate that part in a cell.", "known_error": "These weren't themselves checked against measurements. In 356 oxide cells both constants were a median 2% above those of a method in VASP, whose static constant erred by about 25% against measured oxides. That one was 1.6 to 1.8 times too high for five of nine films with much La or Zr, and only 0.4 to 0.6 of the four highest measured constants, those of Nb₂O₅, SrTa₂O₆, LaLuO₃ and a bismuth borate.", "electronic_dielectric_constant": 4.89, "static_dielectric_constant": 18.9, "mean_born_charges_e": {"Al": 2.92, "Hf": 4.55, "N": -2.95, "O": -2.4}}, "run_times": ["r²SCAN+rVV10 relaxation, perturbation theory with a field and Allen–Feldman sums in our DFT code (96 atoms): 598 s on 16 vCPUs (AMD EPYC)."]}